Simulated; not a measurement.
{"formula": "Cs4Mg2PbSn", "space_group": "Amm2", "property": "band gap", "method": {"name": "HSE06, without phonons or spin–orbit coupling, but for the values that name the coupling", "program": "dft", "known_error": "In our tests on 27 semiconductors to which it gave under 1 eV, HSE06 missed the measured gap by 0.2 eV on average."}, "notes": ["The change that spin–orbit coupling makes to the gap is from HSE06 made self-consistent with it.", "In our tests on 16 gaps under 4 eV, HSE06 with the coupling was 0.2 eV narrower than measured on average, and it can be 1 eV narrower in an ionic crystal."], "structure": {"cell": {"a": 6.953, "b": 12.219, "c": 9.142}, "sites": [["Cs", "4d", 0, 0.1669, 0], ["Cs", "4e", 0.5, 0.1688, 0.2738], ["Mg", "4c", 0.2513, 0, 0.6402], ["Pb", "2a", 0, 0, 0.3969], ["Sn", "2b", 0.5, 0, 0.8794]], "relaxed_in": "r²SCAN", "starting_structure": "a calculated one from the Open Quantum Materials Database"}, "values": {"band_gap_eV": 0.52, "gap_type": "direct", "valence_top_at": "Γ", "conduction_bottom_at": "Γ", "least_direct_gap_eV": 0.52, "band_gap_with_spin_orbit_eV": 0.45, "gap_type_with_spin_orbit": "indirect", "least_direct_gap_with_spin_orbit_eV": 0.52}, "ground_state": {"method": "r²SCAN", "program": "dft", "energy_above_hull_meV_per_atom": 0, "band_gap_eV": 0.49, "band_gap_with_spin_orbit_eV": 0.44, "magnetic_order": "none"}, "notes_on_the_results": {"notes": ["The coupling changes the ground state's gap by at most a third, and on average narrows its direct gaps by under a third of the least one, so the bands are taken not to be inverted by it."]}, "run_times": {"this_property": ["HSE06 single point with band energies, 2 runs (8 atoms): 34 s (3×3×3 k-mesh, bands at 6 k-points) and 37 s (36 k-points, bands at 5 k-points) on 16 vCPUs (Intel Xeon).", "HSE06+SOC single point with band energies (8 atoms, 3×3×3 k-mesh, bands at 1 k-point): 4.0 min on 16 vCPUs (Intel Xeon).", "Together these used 84 vCPU-minutes."]}}